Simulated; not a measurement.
{"formula": "La2Al3Si", "space_group": "Pmm2", "property": "electric field gradients and quadrupole couplings", "method": {"name": "r²SCAN", "program": "dft", "known_error": "In our tests on 74 crystals, 83 quadrupole couplings of various elements lay typically 10% from the measured ones, and within 25% four times in five, though small ones can be far off."}, "notes": ["The gradients are for atoms at rest. Vzz is the tensor's principal value of largest size. A coupling is the size of eQVzz/h, for the isotope's tabulated quadrupole moment Q (Stone, IAEA, INDC(NDS)-0833, 2021). A site's number counts its element's sites in the structure's order."], "caution": "Some of these results are doubtful; see the notes after them.", "structure": {"cell": {"a": 4.349, "b": 4.463, "c": 7.535}, "sites": [["La", "1a", 0, 0, 0], ["La", "1c", 0.5, 0, 0.4856], ["Al", "1b", 0, 0.5, 0.3237], ["Al", "1b", 0, 0.5, 0.6619], ["Al", "1d", 0.5, 0.5, 0.8311], ["Si", "1d", 0.5, 0.5, 0.1587]], "relaxed_in": "r²SCAN", "starting_structure": "a calculated one from the Alexandria database"}, "values": {"sites": {"La1": {"Vzz_1e21_V_per_m2": -3.46, "asymmetry": 0.91, "isotope": "139La", "quadrupole_coupling_size_MHz": 17.2, "highest_NQR_line_MHz": 3.37}, "La2": {"Vzz_1e21_V_per_m2": 3.86, "asymmetry": 0.97, "isotope": "139La", "quadrupole_coupling_size_MHz": 19.2, "highest_NQR_line_MHz": 3.71}, "Al1": {"Vzz_1e21_V_per_m2": 0.87, "asymmetry": 0.04, "Vzz_axis": "along a", "isotope": "27Al", "quadrupole_coupling_size_MHz": 3.08, "highest_NQR_line_MHz": 0.923}, "Al2": {"Vzz_1e21_V_per_m2": 1.01, "asymmetry": 0.24, "Vzz_axis": "along b", "isotope": "27Al", "quadrupole_coupling_size_MHz": 3.58, "highest_NQR_line_MHz": 1.06}, "Al3": {"Vzz_1e21_V_per_m2": -1.06, "asymmetry": 0.43, "Vzz_axis": "along a", "isotope": "27Al", "quadrupole_coupling_size_MHz": 3.75, "highest_NQR_line_MHz": 1.09}, "Si": {"Vzz_1e21_V_per_m2": -1.1, "asymmetry": 0.72}}}, "ground_state": {"method": "r²SCAN", "program": "dft", "energy_above_hull_meV_per_atom": 8, "magnetic_order": "none"}, "notes_on_the_results": {"notes": ["By Löwdin's projections, Al1's p orbital along the axis of Vzz holds 0.67 electrons, and the two across it 0.80 each on average; Al2's p orbital along the axis of Vzz holds 0.83 electrons, and the two across it 0.78 each on average; Al3's p orbital along the axis of Vzz holds 0.78 electrons, and the two across it 0.77 each on average. These counts move charge from anions to cations, so they compare only between sites with like neighbours, and to about 0.03 electron. In our tests an imbalance of under 0.2 electron followed the gradient poorly.", "At La1, La2 and Si, a coarser mesh of k-points may change the gradient by up to a quarter, or by 0.04 × 10²¹ V/m² where it is small.", "Where the asymmetry is near 1, Vzz's sign and axis say little."]}, "run_times": {"this_property": ["r²SCAN single point with electric field gradients (6 atoms, 2,704 k-points): 18 s on 16 vCPUs (AMD EPYC).", "r²SCAN single point with electric field gradients (6 atoms, 1,200 k-points): 26 s on 4 vCPUs (AMD EPYC).", "r²SCAN single point (6 atoms, 630 k-points): 17 s on 4 vCPUs (AMD EPYC).", "Together these used 7.7 vCPU-minutes."]}}